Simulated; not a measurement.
{"formula": "LiIrTl2H6", "space_group": "P-3m1", "property": "band gap", "method": {"name": "HSE06, without phonons or spin–orbit coupling, but for the values that name the coupling", "program": "dft", "known_error": "In our tests on nine compounds of Pd, Pt or Ir without moments, none an oxide, fluoride or chloride, HSE06 missed the measured gap by 0.3 eV on average, either way."}, "notes": ["In our tests on eight semiconductors of Ru or Ir, HSE06's gaps were 0.3 eV wider than measured on average, and r²SCAN's were the nearer in six.", "HSE06's band edges were sought on its k-mesh, at points where the ground state's bands lie at or near their edges, and where its own levels pointed to a narrower gap. So a place that symmetry doesn't fix is usually taken from those bands, and is only rough.", "The change that spin–orbit coupling makes to the gap is from HSE06 made self-consistent with it.", "Coordinates of k are in the reciprocal axes of the conventional cell."], "structure": {"cell": {"a": 5.557, "c": 5.008}, "sites": [["Li", "1a", 0, 0, 0], ["Ir", "1b", 0, 0, 0.5], ["Tl", "2d", "1/3", "2/3", 0.2466], ["H", "6i", 0.1421, 0.8579, 0.693]], "relaxed_in": "r²SCAN", "starting_structure": "a calculated one, made by putting other elements into a structure from the Materials Project or the Crystallography Open Database and relaxing it with the learned potential PET-OMat"}, "values": {"band_gap_eV": 2.47, "gap_type": "indirect", "valence_top_at": "M", "conduction_bottom_at": "L", "least_direct_gap_eV": 3.2, "least_direct_gap_at": "near k = (0.5, 0, 0.2)", "band_gap_with_spin_orbit_eV": 2.46, "least_direct_gap_with_spin_orbit_eV": 3.11}, "ground_state": {"method": "r²SCAN", "program": "dft", "energy_above_hull_meV_per_atom": 8, "band_gap_eV": 2.13, "band_gap_with_spin_orbit_eV": 2.1, "magnetic_order": "none"}, "run_times": {"this_property": ["HSE06 single point with band energies, 2 runs (10 atoms): 6 s (36 k-points, bands at 3 k-points) and 18 s (80 k-points, bands at 2 k-points) on 16 vCPUs.", "HSE06+SOC single point with band energies (10 atoms, 36 k-points, bands at 3 k-points): 26 s on 16 vCPUs (AMD EPYC).", "Together these used 13 vCPU-minutes."]}}